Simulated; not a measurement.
{"formula": "Ti3CO2", "space_group": "Fddd", "property": "surface energy and work function", "of": {"face": "(0 0 1)", "terminations": ["Ti2O2, with Ti2CO at 1.54 Å beneath it as cut", "Ti2CO, with Ti2CO at 1.46 Å beneath it as cut"]}, "method": {"name": "r²SCAN on a slab", "program": "dft", "known_error": "In our r²SCAN tests, work functions were 0.2 eV too low on average and up to 0.7 (37 faces of 16 crystals), and five elements' mean surface energies within 21% of measurement; compounds' are untested."}, "notes": ["The surface stress is rough: in our test on one face of a metal, it went from 0.8 to 1.9 N/m with the mesh and the thickness.", "The cut breaks 22.9 Ti–O (2.16 to 2.23 Å) and 7.6 Ti–C (2.06 Å) bonds per nm², for the two new faces together.", "The slab's two sides differ, so its energy and stress are their means, and any pair of numbers is in the order of the terminations.", "The slab is bare and stoichiometric. A learned potential (PET-OMat) chose its cut and starting positions, from which r²SCAN relaxed it, with its middle held. A reconstruction may have been missed, and no other thickness was tried."], "values": {"mean_surface_energy_J_per_m2": 2.3, "work_function_eV": [3.18, 3.03], "mean_tensile_surface_stress_averaged_over_directions_N_per_m": 1.7, "outer_atoms_move_out_from_slab_middle_A": [{"O": -0.1, "Ti": -0.17}, {"Ti": -0.13, "C": 0.04, "O": -0.17}]}, "structure": {"origin_choice": 2, "cell": {"a": 6.103, "b": 8.594, "c": 18.168}, "sites": [["Ti", "16e", 0.3524, 0.125, 0.125], ["Ti", "32h", 0.114, 0.3645, 0.2117], ["C", "16g", 0.125, 0.125, 0.0414], ["O", "16g", 0.125, 0.125, 0.376], ["O", "16g", 0.125, 0.125, 0.5431]], "relaxed_in": "r²SCAN", "starting_structure": "a calculated one from the Alexandria database", "slab": {"atoms": 48, "thickness_A": 18.2, "surface_cell": {"a": 5.27, "b": 5.27, "gamma": 109.2}}}, "ground_state": {"method": "r²SCAN", "program": "dft", "energy_above_hull_meV_per_atom": 51, "magnetic_order": "none"}, "notes_on_the_results": {"notes": ["Another cut of this face gives 2.05 J/m²."]}, "run_times": {"this_property": ["The learned potential PET-OMat, first guess at the structure, which DFT may not use (24 atoms): 10 s on 4 vCPUs (AMD EPYC).", "The learned potential PET-OMat, screening and relaxations of candidate slabs, 4 runs: from 54 s (at most 112 atoms, 1 face) to 2.4 min (at most 112 atoms, 10 faces) on 16 vCPUs (AMD EPYC), summing to 6.7 min.", "r²SCAN relaxation in a fixed cell (72 atoms, 24 k-points, cell with vacuum, 7 steps): 75 s on 16 vCPUs (AMD EPYC).", "r²SCAN single point (72 atoms, 54 k-points, cell with vacuum): 75 s on 16 vCPUs (AMD EPYC).", "r²SCAN single point (24 atoms, 864 k-points): 4 s on one H100 GPU.", "r²SCAN relaxation in a fixed cell, 3 runs (cell with vacuum): from 88 s (48 atoms, 49 k-points, 6 steps) to 3.3 min (72 atoms, 28 k-points, 7 steps) on 16 vCPUs (Intel Xeon), summing to 6.5 min.", "r²SCAN single point, 5 runs: from 56 s (24 atoms, 968 k-points) to 4.3 min (72 atoms, 66 k-points, cell with vacuum) on 16 vCPUs (Intel Xeon), summing to 12 min.", "Together these used 7.3 vCPU-hours and 4 s of an H100.", "These runs were for 4 cuts of its faces together."]}}